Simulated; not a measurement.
{"formula": "NdSeF", "space_group": "P4/nmm", "property": "surface energy and band edges", "of": {"face": "(1 0 1)", "termination": "Se, with F at 0.52 Å beneath it as cut"}, "method": {"name": "r²SCAN on a slab, with HSE06 for the band edges that are marked so", "program": "our DFT code", "known_error": "In our tests on ten faces, ionisation energies were on average 0.4 eV off in HSE06 and 0.8 in r²SCAN, and up to 1.1 and 1.7 too low (MgO), and seven faces' affinities 0.3 and 0.4 eV off on average, and up to 0.9 and 1.2; the surface energy is untested."}, "notes": ["The band edges are the crystal's own, and leave out the face's states in the gap.", "The cut breaks 12.0 Nd–Se (3.02 Å) and 6.0 Nd–F (2.55 Å) bonds per nm², for the two new faces together.", "The band edges leave out the 4f levels of Nd, which may really lie in the gap and set the ionisation energy or the affinity.", "The slab is bare and stoichiometric. A learned potential (PET-OMat) chose its cut and starting positions, from which r²SCAN relaxed it, with its middle held. A reconstruction may have been missed.", "The remaining notes are on the crystal's structure and ground state.", "Nd is calculated as trivalent, with its 4f electrons held in the core, so their moment and levels are left out. Its PAW file is pslibrary's, regenerated with an added f projector that was set by agreement with VASP.", "The gap in r²SCAN is typically 20 to 30% too narrow, by our tests."], "caution": "The crystal's structure or ground state is in some doubt; see the notes after the results.", "values": {"surface_energy_J_per_m2": 0.93, "ionisation_energy_eV": 5.89, "electron_affinity_eV": 4.52, "ionisation_energy_hse06_eV": 6.16, "electron_affinity_hse06_eV": 4.43, "gap_at_face_eV": 1.11, "filled_surface_states_above_valence_top_eV": 0.25, "tensile_surface_stress_averaged_over_directions_N_per_m": 2.2, "outer_atoms_move_out_from_slab_middle_A": {"Se": 0.03}}, "structure": {"origin_choice": 2, "cell": {"a": 4.042, "c": 7.156}, "sites": [["Nd", "2c", 0.25, 0.25, 0.2168], ["Se", "2c", 0.25, 0.25, 0.6474], ["F", "2a", 0.75, 0.25, 0]], "relaxed_in": "r²SCAN", "starting_structure": "a calculated one from the Materials Project", "slab": {"atoms": 36, "thickness_A": 21.1, "surface_cell": {"a": 4.04, "b": 8.22, "gamma": 90.0}}}, "ground_state": {"method": "r²SCAN", "program": "our DFT code", "energy_above_hull_meV_per_atom": 0, "magnetic_order_without_4f_moments": "none"}, "notes_on_the_results": {"notes": ["Another cut of this face gives 1.01 J/m².", "The remaining notes are on the crystal's structure and ground state.", "Only estimates put some other structures of this formula higher, so one may still be lower. They rest partly on a stored DFT result in VASP's r²SCAN+rVV10, shifted by a fit to the scale of our DFT code's r²SCAN, and partly on a structure that a learned potential relaxed, and DFT didn't."]}, "run_times": {"this_property": ["The learned potential PET-OMat, first guess at the structure, which DFT may not use (6 atoms): 6 s on 4 vCPUs (AMD EPYC).", "The learned potential PET-OMat, screening and relaxations of candidate slabs, 3 runs (at most 128 atoms): from 40 s (1 face) to 2.0 min (12 faces) on 16 vCPUs (AMD EPYC), summing to 3.4 min.", "Our DFT code, r²SCAN relaxation in a fixed cell, 2 runs (16 k-points, cell with vacuum): 15 s (12 atoms, 4 steps) and 17 s (18 atoms, 2 steps) on 4 vCPUs (AMD EPYC).", "Our DFT code, r²SCAN relaxation in a fixed cell, 6 runs (cell with vacuum): from 13 s (24 atoms, 8 k-points, 5 steps) to 27 s (42 atoms, 9 k-points, 5 steps) on 16 vCPUs (AMD EPYC), summing to 2.1 min.", "Our DFT code, r²SCAN single point, 11 runs: from 5 s (6 atoms, 100 k-points) to 29 s (24 atoms, 15 k-points, cell with vacuum) on 4 vCPUs (AMD EPYC), summing to 2.9 min.", "Our DFT code, r²SCAN single point, 4 runs (cell with vacuum): from 16 s (30 atoms, 16 k-points) to 28 s (42 atoms, 16 k-points) on 16 vCPUs (AMD EPYC), summing to 78 s.", "Our DFT code, r²SCAN single point with band energies, 4 runs (cell with vacuum): from 11 s (18 atoms, 25 k-points, bands at 23 k-points) to 42 s (42 atoms, 16 k-points, bands at 26 k-points) on 16 vCPUs (AMD EPYC), summing to 2.0 min.", "Our DFT code, r²SCAN single point with band energies, 2 runs (6 atoms, bands at 1 k-point): 6 s (75 k-points) and 7 s (128 k-points) on 4 vCPUs (AMD EPYC).", "Our DFT code, HSE06 single point, 5 runs: from 22 s (6 atoms, 128 k-points) to 7.9 min (30 atoms, 9 k-points, cell with vacuum) on 16 vCPUs (AMD EPYC), summing to 16 min.", "Together these used 6.8 vCPU-hours.", "These runs were for 4 cuts of its faces together."]}}